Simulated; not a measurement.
{"formula": "CdC2O4", "space_group": "P2_1/c", "property": "elastic stiffness", "method": {"name": "r²SCAN, from the stresses under strains of about 1% with the atoms relaxed, at 0 K", "program": "dft", "known_error": "In our tests of r²SCAN on semiconductors and insulators without moments, the bulk modulus was typically 6% from the measured one (167 crystals), and the shear modulus 4%, mostly too high (57)."}, "notes": ["The constants are the independent ones, in Voigt's notation, with x along a and y in the plane of a and b.", "The first three moduli are a polycrystal's, as Hill's means of Reuss's and Voigt's bounds, and they give the sound speeds and the Debye temperature. The hydrostatic bulk modulus is a single crystal's, in the limit of zero pressure. The minimum conductivity is Cahill's estimate of what vibrations alone would carry in the same solid fully disordered, at high temperature, and isn't the crystal's.", "An elastically stable crystal can still have unstable vibrations.", "The remaining notes are on the crystal's structure and ground state.", "The gap in r²SCAN is typically 20 to 30% too narrow, by our tests."], "caution": "Some of these results are doubtful; see the notes after them.", "structure": {"cell": {"a": 5.829, "b": 5.295, "c": 6.356, "beta": 122.77}, "sites": [["Cd", "2a", 0, 0, 0], ["C", "4e", 0.4552, 0.1209, 0.5382], ["O", "4e", 0.2121, 0.1941, 0.3909], ["O", "4e", 0.3741, 0.7284, 0.7625]], "relaxed_in": "r²SCAN", "starting_structure": "a measured one from the Crystallography Open Database"}, "values": {"bulk_modulus_GPa": 53.2, "shear_modulus_GPa": 27.2, "young_modulus_GPa": 69.7, "poisson_ratio": 0.28, "elastically_stable": true, "elastic_constants_GPa": {"C11": 82.6, "C12": 38.2, "C13": 67.8, "C22": 51.3, "C23": 32.8, "C33": 172, "C44": 23.4, "C55": 42.9, "C66": 52.5, "C15": 31.6, "C25": 3.8, "C35": 55.2, "C46": -11.8}, "density_g_per_cm3": 4.03, "hydrostatic_bulk_modulus_GPa": 41.5, "bulk_modulus_bounds_GPa": [41.5, 64.8], "shear_modulus_bounds_GPa": [19.5, 34.9], "universal_anisotropy_index": 4.5, "bulk_over_shear_modulus": 1.96, "young_moduli_along_x_y_z_GPa": [34.0, 28.3, 83.9], "linear_compressibilities_along_x_y_z_per_TPa": [7.77, 11.7, 4.58], "longitudinal_sound_speed_km_per_s": 4.71, "transverse_sound_speed_km_per_s": 2.6, "mean_sound_speed_km_per_s": 2.89, "debye_temperature_K": 378, "minimum_lattice_thermal_conductivity_W_per_m_K": 1.1}, "ground_state": {"method": "r²SCAN", "program": "dft", "energy_above_hull_meV_per_atom": 86, "magnetic_order": "none"}, "notes_on_the_results": {"notes": ["The crystal is so anisotropic that its polycrystal's moduli are only a rough guide."]}, "run_times": {"this_property": ["r²SCAN relaxation in a fixed cell for the elastic constants, 9 runs (14 atoms, 120 k-points): from 9 s to 17 s (both of those: 5 steps) on 16 vCPUs (AMD EPYC), summing to 2.0 min."]}}